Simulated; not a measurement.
{"formula": "Cs5BiMo4O16", "space_group": "C2/c", "property": "point defect", "of": {"defect": "Nb on Mo's site", "site": ["Mo", "8f", 0.2094, 0.3122, 0.6386]}, "method": {"name": "HSE06 supercell at one k-point, with the atoms held where r²SCAN left them after a search in PBEsol, and corrected for its size", "program": "VASP 6.6.1, with our DFT code for the band gap and the permittivities, and pydefect 0.10.1 for the correction", "known_error": "Only two deep acceptors' levels were checked, which were 0.06 and 0.13 eV deeper than measured; it binds localised holes less deeply than our study in r²SCAN, by up to 2 eV in the widest gaps."}, "notes": ["Where Nb has a partly filled d or f shell, its levels are less sure, since its structures and spins come from semilocal functionals, and a hybrid too can misplace such a shell.", "This Nb has no valence electron left to give once the defect's charge is −1, so at +1 the further holes are on the host's atoms. Only the nearest neighbours are listed, so longer bonds may be left out.", "The remaining notes are on the crystal's structure and ground state.", "With spin–orbit coupling a gap in r²SCAN is usually too narrow, so it needn't be nearer the real one than the gap without."], "caution": "Some of these results are doubtful; see the notes after them.", "values": {"host_band_gap_eV": 4.87, "stable_charges": [2, 1, -1], "transition_levels": [{"charges": "+2/+1", "above_valence_band_eV": 0.83, "below_conduction_band_eV": 4.04}, {"charges": "+1/-1", "above_valence_band_eV": 1.38, "below_conduction_band_eV": 3.49}]}, "structure": {"cell": {"a": 8.393, "b": 25.449, "c": 10.475, "beta": 109.98}, "sites": [["Cs", "4e", 0, 0.0606, 0.25], ["Cs", "8f", 0.1106, 0.4405, 0.9434], ["Cs", "8f", 0.121, 0.1879, 0.948], ["Bi", "4e", 0, 0.3043, 0.25], ["Mo", "8f", 0.2094, 0.3122, 0.6386], ["Mo", "8f", 0.2247, 0.0725, 0.6468], ["O", "8f", 0.0027, 0.0753, 0.5799], ["O", "8f", 0.0268, 0.31, 0.4829], ["O", "8f", 0.1084, 0.1792, 0.4024], ["O", "8f", 0.1918, 0.363, 0.7453], ["O", "8f", 0.1893, 0.3658, 0.2648], ["O", "8f", 0.1996, 0.4388, 0.4862], ["O", "8f", 0.2119, 0.4809, 0.2419], ["O", "8f", 0.2284, 0.2511, 0.727]], "relaxed_in": "r²SCAN", "starting_structure": "a calculated one from the Materials Project"}, "ground_state": {"method": "r²SCAN", "program": "our DFT code", "energy_above_hull_meV_per_atom": 0, "magnetic_order": "none"}, "notes_on_the_results": {"notes": ["Charges from +3 to −1 were calculated, in a supercell of 104 atoms whose images lie 11.0 Å apart. There, at one mean-value k-point, away from Γ, VASP relaxed 18 defect structures with PBEsol, and then, with r²SCAN, the best at each charge that the defect held. A relaxation stops, often at its first step in the second functional, once it is predicted to gain under 4 meV more in the first or 8 meV in the second, and that gain is counted. One that runs out of steps may have up to 50 meV left. The size correction (after Kumagai and Oba) uses a static permittivity of 7.6 to 14.1 by axis. Of two sites it is on the one that is lowest at a charge of −1, by 0.41 eV in PBEsol. Its other charges were started only there, and on another site its levels may differ.", "VASP then ran HSE06 on five of the defect's structures and on the perfect cell, with the atoms held. Those are the states that were stable in r²SCAN or might become so, with any other spin that lay lowest in PBEsol but that neither of the two could hold, and the hybrid hasn't tested any other charge. The valence-band top is the perfect cell's highest level, moved by r²SCAN's step from its k-point to the true top, and the gap of 4.9 eV is HSE06's by our DFT code. These values leave out spin–orbit coupling, which narrows the ground state's gap by 0.45 eV.", "As the Fermi level rises through the gap, the defect's charge goes from +2 to +1, then −1. (+2/+1) lies 0.83 eV above the valence-band top and 4.04 eV below the conduction-band bottom. (+1/−1) lies 1.38 eV above the valence-band top and 3.49 eV below the conduction-band bottom. It takes more than one electron at once (negative U), and there the charge 0 lies 0.29 eV higher.", "Counting from the valence-band top, the study from r²SCAN's energies, in the same gap, has (+2/+1) at 0.75 eV; (+1/0) unsettled at 0.98 eV; (0/−1) at 1.50 eV. That study's energy at a charge of 0 isn't plain r²SCAN's, whose self-interaction tends to spread a carrier. The trapped hole's energy is taken from its orbital, as calculated in the same structure without that carrier.", "At a charge of −1, it has 4 O at 1.81 to 1.96 Å, where Mo had 4 O at 1.74 to 1.82 Å. At a charge of +1, it has 5 O at 1.81 to 2.08 Å, where Mo had 4 O at 1.74 to 1.82 Å, and lies 0.9 Å off the site, and 2 O atoms have moved 1.2 to 1.3 Å off their sites, and two O have formed a bond of 1.51 Å. At a charge of +2, with one unpaired electron and 92% of the atoms' spin on two O, it has 5 O at 1.78 to 2.13 Å, where Mo had 4 O at 1.74 to 1.82 Å, and lies 1.0 Å off the site, and 2 O atoms have moved 1.3 to 1.4 Å off their sites, and two O have formed a bond of 1.35 Å.", "With self-interaction taken out, the study in r²SCAN traps a hole 1.50 eV from the valence-band top, at a charge of 0. Methods can differ by half an eV or more on such a carrier, even on one structure.", "In the study in r²SCAN, the last hole at a charge of +2 is bound hardly more deeply, if at all, than one that traps itself in the perfect crystal, which gains 0.84 eV with its self-interaction avoided. So it may belong or pass to the host, and that charge may not be stable. In such a compound of Bi and Mo, HSE06's gap may be too wide as well as too narrow, and the levels' depths err with it.", "The remaining notes are on the crystal's structure and ground state.", "The ground state's band edges weren't searched for again with spin–orbit coupling, so its gap with that may be too wide.", "Without spin–orbit coupling, a wide gap in r²SCAN of an oxide of Bi is typically within about 10% of the measured edge of absorption."]}, "run_times": {"this_property": ["Our DFT code, r²SCAN single point (52 atoms, 10 k-points): 12 s on 16 vCPUs (AMD EPYC).", "Our DFT code, HSE06 single point with band energies (52 atoms, 6 k-points, bands at 1 k-point): 6.3 min on 32 vCPUs (Intel Xeon).", "Our DFT code, r²SCAN single point with band energies (52 atoms, 20 k-points, bands at 4 k-points): 53 s on 16 vCPUs (Intel Xeon).", "Our DFT code, r²SCAN DFPT Γ-point phonons, permittivity and Born charges with their ground state (52 atoms, 10 k-points, further k-points of its own for the field's response): 4.5 min on 16 vCPUs (AMD EPYC).", "pydefect, finite-size charge corrections, 29 runs: 2 to 4 s each on 4 vCPUs, summing to 78 s.", "Its runs, timed or not, include those on the perfect crystal, and the semilocal search for the defect's structures."]}}